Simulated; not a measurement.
{"formula": "MoI3", "space_group": "P6_3/mcm", "property": "refractive index and optical absorption", "method": {"name": "r²SCAN+U+rVV10 by independent particles, moved to HSE06's gap, without excitons, local fields, phonons or spin–orbit coupling", "program": "dft", "known_error": "We have no test on magnets, and in our tests on 54 other crystals with direct gaps over 1.2 eV, it missed the refractive index measured below the gap by 3% on average."}, "notes": ["In a magnet one shift for all transitions is crude, and those within an ion's own shell, which colour many such crystals, are missing. Local fields would lower the index and the absorption most for light polarised perpendicular to its chains. If p, d or f levels of I form a band edge, spin–orbit coupling mixes them, which can brighten a weak or forbidden transition, though not one that parity forbids, and can shrink the spread between polarisations.", "Spin–orbit coupling, which is left out, may change the gap and this spectrum.", "The onsets share the error of HSE06's gap. In our one test on a magnet of a 4d or 5d metal HSE06's gap was about 2 eV wider than the measured one, and in 44 magnetic insulators of 3d metals it missed by 0.7 eV on average.", "The remaining notes are on the crystal's structure and ground state.", "r²SCAN+U+rVV10 can choose the wrong magnetic order, or give one to a crystal that really has none."], "caution": "The crystal's structure or ground state is in some doubt; see the notes after the results.", "values": {"refractive_index_at_long_wavelengths": 2.32, "electronic_permittivity": 5.39, "refractive_index_at_589_nm": 2.5, "refractive_index_at_589_nm_by_polarisation": {"across c": 2.44, "along c": 2.61}, "birefringence_at_long_wavelengths": 0.135, "birefringence_at_589_nm": 0.173, "abbe_number": 8.2, "onset_of_direct_absorption_at_1_per_μm_eV": 2.86, "onset_above_band_gap_eV": 0.28, "onset_of_direct_absorption_at_10_per_μm_eV": 3.17, "direct_absorption_at_589_nm_per_μm": 0, "efficiency_of_an_ideal_solar_cell_0.5_μm_thick_by_direct_absorption_percent": 5.6}, "structure": {"cell": {"a": 7.135, "c": 6.811}, "sites": [["Mo", "2b", 0, 0, 0], ["I", "6g", 0.3168, 0, 0.25]], "relaxed_in": "r²SCAN+U+rVV10 (U = 2.7 eV on Mo)", "starting_structure": "a calculated one from the Open Quantum Materials Database"}, "ground_state": {"method": "r²SCAN+U+rVV10", "program": "dft", "energy_above_hull_meV_per_atom": 26, "magnetic_order": "antiferromagnetic"}, "notes_on_the_results": {"notes": ["Every transition is moved up by 0.56 eV, which makes the least direct gap 2.81 eV, as in HSE06. The band gap in HSE06 is 2.58 eV, and without phonons nothing is absorbed between the two.", "The transition across r²SCAN+U+rVV10's least direct gap, at M, is forbidden or nearly so: its Kane energy 2|p|²/m is under 0.01 eV. The first transition at that point whose mean Kane energy is 1 eV or more lies 1.94 eV higher.", "Some polarisation reaches 1 per μm at 2.84 eV, and at 2.93 eV all of them do, a spread of 0.09 eV. By axis, it is first reached at 2.93 eV across c and 2.84 eV along c.", "Up to 10 eV, the mean ε₂, smoothed by 0.1 eV, has peaks of 5.2 at 3.5 eV and 10 at 4.8 eV.", "Sunlight (AM1.5G) offers 5.3 mA/cm² above the band gap of 2.58 eV, of which a film 500 nm thick on a mirror, with no reflection at its front, absorbs 2.7 by direct transitions. With only the radiative loss of a perfect absorber with that gap, a film's efficiency would be 5.6%.", "The remaining notes are on the crystal's structure and ground state.", "The crystal's relaxation began in space group Pmmn with 16 atoms in the primitive cell, and ended within 0.03 Å of the higher symmetry of space group P6_3/mcm.", "The crystal lies 26 meV per atom above another structure of this formula, one built by analogy with a form of CrI₃, in space group P3_112.", "A U works against bonds between atoms of Mo or W, and favours moments in their place. In this crystal, atoms of Mo or W have moments, and their polyhedra share edges or faces. Not all such neighbours really bond. But if these do, their moments, their couplings and the gap may be false, and a form with shorter bonds may be more stable.", "The gap in r²SCAN+U+rVV10 may be too narrow, but a U on Mo or W can also open a gap in a crystal that is really a metal."]}, "run_times": {"this_property": ["HSE06 single point with band energies (8 atoms, 3×3×3 k-mesh, bands at 6 k-points, spin-polarised): 42 s on 16 vCPUs (AMD EPYC).", "PBEsol+U single point (8 atoms, 8 k-points, spin-polarised): 10 s on 4 vCPUs (Intel Xeon).", "HSE06 single point (8 atoms, 3×3×3 k-mesh, spin-polarised): 24 s on 16 vCPUs (AMD EPYC).", "r²SCAN+U+rVV10 single point with independent-particle optics (8 atoms, 128 k-points, 64-point k-mesh for the optics, 126 bands, k·p interpolation between the k-points, spin-polarised): 35 s on 16 vCPUs (AMD EPYC).", "r²SCAN+U+rVV10 single point with independent-particle optics (8 atoms, 128 k-points, 1 k-point for the optics, 28 empty bands, spin-polarised): 44 s on 16 vCPUs (Intel Xeon).", "Together these used 39 vCPU-minutes."]}}